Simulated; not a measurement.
{"step": "Rh(C2H4)* → Rh* + C2H4*", "face": "Rh(211)", "about": "Part of a network of reactions for the thermal atomic layer deposition of Rh on itself. The slab was cut from the crystal at rev-vdW-DF2's lattice (a = 3.811 Å), and is 8.4 Å thick, with its lowest 50% of atoms held. It has (111) terraces three atoms wide, between (100) steps. In rev-vdW-DF2's tests of this slab with Cl, CO and an adatom, a finer k-mesh than the energies' moved an energy of adsorption by up to 0.02 eV (1.3%), a wider cell (where the site was the same) by 0.006 eV (0.4%), and more held layers by 0.03 eV (1.7%), where the percentages are of those energies' mean size. The clean slab has no moment in rev-vdW-DF2, but r²SCAN+rVV10 has a magnetic state that is 2 meV an atom lower, which isn't used.", "method": "Plane-wave PAW DFT in our DFT code. rev-vdW-DF2 made the structures and vibrations, from starts that learned potentials proposed, and r²SCAN+rVV10, optB88-vdW and RPBE are single points on those structures. optB88-vdW is close kin to rev-vdW-DF2, so their agreement shows little, and RPBE has no dispersion, so it binds large fragments too weakly. A star marks what is adsorbed. Each fragment is alone in its cell on a clean face, where a film that grows is crowded and rough. Energies are electronic, with no zero-point energy unless they say so. The slab is Rh72, with its lowest 36 atoms held, in a cell of 1.07 nm² by 25 Å, with a dipole correction. Its k-mesh is 2×2 shifted for structures and 3×3 for energies, which are extrapolated from a Gaussian smearing of 0.2 eV. Each energy had a search for lower electronic states. rev-vdW-DF2's also tested for a magnet, and the other methods have spin only where it found one. Wavenumbers are with the slab held still, so by the reduced mass the stretch of a bond to one of its atoms is too low, by up to about half where that atom is much the lighter. Reactants and products are each at their lowest found, and apart, from runs that aren't among those timed here. Atoms count as bonded within 1.22 times the sum of their covalent radii plus 0.1 Å, and hollows of different stacking aren't told apart.", "search": "The learned potential PET-MAD began 32 scans, and refined the lowest, which it also tried at 24 other places. Another learned potential climbed from 32 copies of the lowest tops. DFT tried 4 of the lowest paths, and a lower one may exist. Moves between sites and conformers are taken to be faster than the step. One calculator jumped between all these structures, which is the likely cause of any warning on its trajectory's energy.", "known_errors": ["Against 15 barriers of small molecules on Ru, Rh, Ir and NiAl, derived from measurements (three are those of functionals that match molecular beams, one of them RPBE), the mean absolute error was 0.41 eV (46% of the mean size) in rev-vdW-DF2, 0.50 (55%) in r²SCAN+rVV10, 0.35 (39%) in optB88-vdW and 0.16 (18%) in RPBE. On average rev-vdW-DF2 put the 7 from the gas 0.56 eV (77%) too low, the 5 splittings on the surface 0.29 eV (31%) too low and the 3 recombinations 0.28 eV (22%) too high. In rev-vdW-DF2, 29 differences between them of over 0.2 eV (0.87 on average) were 58% off, and 86% had the right sign. So rev-vdW-DF2 missed our pass mark (0.2 eV and 25%, with differences under 50% off and 85% right in sign). RPBE met it. Trends between faces are barely tested. No measured case had a halogen, a precursor or a large ligand, or was on Mo or a silicide.", "In all 26 whole reactions that were checked against tabulated enthalpies (of metal halides, carbonyls and RuO₄), all four methods put the way from the gaseous precursor to the film too far uphill, by a mean 1.6 to 1.9 eV a molecule (47% to 57% of the mean size). Their spread doesn't show this error, and how it's shared among the steps is unknown.", "A random 162 steps were searched again on PET-MAD alone, about three times as hard and from another seed. In rev-vdW-DF2 its top was over 0.1 eV lower (about 14% of a typical barrier) in 24, and that much higher in 11. Only 10 of the lower ones were converged saddles that lead to the products, and those were at most 0.5 eV lower.", "As a test of the program alone, VASP made r²SCAN+rVV10 single points on the same structures for 1099 steps of smaller fragments without spin. Its barriers differed from our DFT code's by a mean 0.004 eV (0.6% of their mean size), and by at most 0.03."], "outcome": "The top is a saddle that was converged on DFT's forces, with a negative curvature along its mode. DFT relaxations from its two sides gave the structures before and after it. Those could stop at 0.05 eV/Å, so either may be a shelf and no true minimum. The saddle's mode hardly changes the reacting Rh–C distance, so it's mainly another motion, such as a turn, a slide or an approach to the slab.", "top_above_the_reactants_eV": {"r²SCAN+rVV10": 0.49, "optB88-vdW": 0.52, "RPBE": 0.75}, "reaction_energy_eV": {"rev-vdW-DF2": -0.04, "r²SCAN+rVV10": -0.1, "optB88-vdW": -0.01, "RPBE": 0.11, "range": "0.21 eV, of values near zero (0.09 eV without RPBE)", "signs": "differ, but only by RPBE's"}, "rates": {"about": "By transition-state theory, at kT/h over the highest in free energy of the top and the two sides, with no tunnelling, diffusion or count of equivalent paths. Where two fragments meet, a constant is per site, and is to be multiplied by both coverages. The adsorbate's atoms vibrate harmonically on a rigid slab, with imaginary modes and those under 50 cm⁻¹ raised to that, which understates the entropy of what is loosely bound.", "°C": [200, 300, 400], "forward": {"rev-vdW-DF2_zero_point_change_to_the_top_eV": -0.06, "rev-vdW-DF2_prefactor_over_the_top_at_300_°C_per_s": "1.9e+12", "log10_rate_constant_per_s": {"rev-vdW-DF2": [7.5, 8.4, 9.0], "r²SCAN+rVV10": [7.6, 8.5, 9.0], "optB88-vdW": [7.3, 8.2, 8.8], "RPBE": [4.9, 6.2, 7.1], "range": [2.7, 2.3, 1.9], "range_without_RPBE": [0.3, 0.3, 0.2]}}, "backward": {"rev-vdW-DF2_zero_point_change_to_the_top_eV": -0.03, "rev-vdW-DF2_prefactor_over_the_top_at_300_°C_per_s": "6.9e+12", "log10_rate_constant_per_s": {"rev-vdW-DF2": [7.3, 8.3, 9.0], "r²SCAN+rVV10": [6.9, 8.0, 8.7], "optB88-vdW": [7.5, 8.4, 9.1], "RPBE": [6.3, 7.5, 8.3], "range": [1.2, 0.9, 0.8], "range_without_RPBE": [0.6, 0.4, 0.4]}}}, "in_rev-vdW-DF2": {"apart": {"Rh(C2H4)*": "Rh to 5 Rh", "Rh*": "Rh to 5 Rh", "C2H4*": "C to 2 Rh; C to 1 Rh"}, "along_the_path": {"before": {"eV_against_the_top_on_the_structures_mesh": -0.27, "parting_Rh1–C2_Å": 2.36, "bonded": "Rh to 5 Rh; C to 1 Rh (×2)"}, "top": {"eV_against_the_top_on_the_structures_mesh": 0.0, "parting_Rh1–C2_Å": 3.67, "bonded": "Rh to 5 Rh; C to 1 Rh (×2)"}, "after": {"eV_against_the_top_on_the_structures_mesh": -0.2, "parting_Rh1–C2_Å": 4.16, "bonded": "Rh to 5 Rh; C to 2 Rh; C to 1 Rh"}}, "at_the_top": {"bonds_to_the_slab_Å": {"Rh1–Rh(s)": [2.53, 2.54, 2.59, 2.62, 2.66], "C2–Rh(s)": [2.11], "C5–Rh(s)": [2.24]}, "own_bonds_Å": {"C2–H3": 1.1, "C2–H4": 1.1, "C2–C5": 1.44, "C5–H6": 1.11, "C5–H7": 1.1}, "bader_charge_e": -0.13, "bader_charges_e": {"Rh1": -0.02, "C2": -0.11, "H3": 0.02, "H4": 0.04, "C5": -0.15, "H6": 0.06, "H7": 0.04}, "work_function_eV": {"clean": 5.15, "with_it": 4.7}, "d_band_centre_of_the_bonded_atoms_when_clean_eV": -1.78, "largest_move_of_a_slab_atom_Å": 0.12, "wavenumbers_cm-1": "117i 53 104 118 126 177 302 396 516 693 820 889 932 1091 1162 1353 1413 2864 2951 2993 3035", "structure_Å": "Rh1 0.00 0.00 0.73; C2 -3.25 -1.10 2.01; H3 -3.70 -0.17 2.41; H4 -2.42 -1.47 2.62; C5 -4.16 -2.07 1.46; H6 -5.25 -1.90 1.59; H7 -3.88 -3.13 1.57; Rh(s) 1.10 -0.77 -1.41; Rh(s) -1.05 0.96 -1.38; Rh(s) 1.40 1.78 -0.66; Rh(s) -2.43 -0.75 0.10; Rh(s) -0.32 -2.47 0.02; Rh(s) -4.85 -1.64 -0.63"}}, "run_times": ["a search for a fragment's poses with the learned potential PET-MAD (79 atoms): 1,011 s on 16 vCPUs (Intel Xeon).", "a search for a step's saddles with the learned potential PET-MAD (79 atoms): 931 s on 16 vCPUs (AMD EPYC).", "rev-vdW-DF2 search for a saddle and its ends in our DFT code, with the learned potential PET-MAD choosing the steps, 2 runs (79 atoms): 547 to 1,075 s each on 16 vCPUs (AMD EPYC).", "rev-vdW-DF2 relaxation of a slab in our DFT code (72 atoms): 34 s on 16 vCPUs (AMD EPYC).", "rev-vdW-DF2 single point on a slab in our DFT code, with a search for lower electronic states, 3 runs (72 to 79 atoms): 25 to 363 s each on 16 vCPUs (AMD EPYC).", "r²SCAN+rVV10 single point on a slab in our DFT code, with a search for lower electronic states, 2 runs (72 to 79 atoms): 122 to 208 s each on 16 vCPUs (AMD EPYC).", "optB88-vdW single point on a slab in our DFT code, with a search for lower electronic states, 2 runs (72 to 79 atoms): 38 to 260 s each on 16 vCPUs (AMD EPYC, Intel Xeon).", "RPBE single point on a slab in our DFT code, with a search for lower electronic states, 2 runs (72 to 79 atoms): 29 to 131 s each on 16 vCPUs (AMD EPYC, Intel Xeon).", "searches for saddles and their ends with a learned potential, and not DFT (79 atoms): 40 s on one shared H100.", "rev-vdW-DF2 force constants of an adsorbate by finite differences in our DFT code, 2 runs (79 atoms): 245 to 847 s each on 16 vCPUs (AMD EPYC, Intel Xeon)."]}